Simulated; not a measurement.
{"formula": "Sn2O(CN2)", "space_group": "Pccn", "property": "point defect", "of": {"defect": "Eu on Sn's site"}, "method": {"name": "r²SCAN supercell at one k-point, searched from several starting structures in PBEsol, corrected for its size, and set against HSE06's band edges", "program": "VASP 6.6.1, with our DFT code for the band edges and the permittivity, and pydefect 0.10.1 for the correction", "known_error": "Levels of a 4f shell weren't checked against measurement, but in r²SCAN Eu's lay 1.1 and 2.9 eV nearer the valence band, in two crystals, than an empirical model of spectra puts them; formation energies were 0.5 eV off for Schottky and Frenkel pairs, nearly all in halides, and a like calculation of neutral oxygen vacancies was 0.8 eV off."}, "notes": ["Charges from +3 to −1 were calculated, in a supercell of 96 atoms whose images lie 11.1 Å apart. There, at one mean-value k-point, away from Γ, VASP relaxed 15 defect structures with PBEsol, and then, with r²SCAN, the best at each charge that the defect held. A relaxation stops, often at its first step in the second functional, once it is predicted to gain under 4 meV more in the first or 8 meV in the second, and that gain is counted. One that runs out of steps may have up to 50 meV left. The size correction (after Kumagai and Oba) uses a static permittivity of 12 to 69 by axis.", "Each charge's spin was set by Hund's rule. Only the nearest neighbours are listed, so longer bonds may be left out.", "The remaining notes are on the crystal's structure and ground state.", "The gap in r²SCAN is typically 20 to 30% too narrow, by our tests."], "caution": "Some of these results are doubtful; see the notes after them.", "structure": {"cell": {"a": 5.46, "b": 13.506, "c": 5.561}, "sites": [["Sn", "8e", 0.0476, 0.1505, 0.4651], ["C", "4a", 0, 0, 0], ["O", "4c", 0.25, 0.25, 0.2504], ["N", "8e", 0.1231, 0.0665, 0.0874]], "relaxed_in": "r²SCAN", "starting_structure": "a calculated one from the Materials Cloud three-dimensional crystals database, as copied in the data set Massive Atomic Diversity"}, "values": {"stable_charges": null, "transition_levels": null, "formation_energy_with_fermi_level_at_valence_band_top_eV": null, "formation_energy_with_fermi_level_in_mid_gap_eV": null}, "ground_state": {"method": "r²SCAN", "program": "our DFT code", "energy_above_hull_meV_per_atom": 78, "magnetic_order": "none"}, "notes_on_the_results": {"notes": ["The band edges are HSE06's, by our DFT code, 2.0 eV apart. Aligned by the mean electrostatic potential, HSE06's valence-band top lies 0.24 eV below r²SCAN's, and its conduction-band bottom 0.19 eV above r²SCAN's, whose gap is 1.56 eV with the supercell's settings. These values leave out spin–orbit coupling, which hardly changes the ground state's gap. Unless it is said below, a deep level stays put while those edges move, so its depth changes by that edge's shift.", "The defect's levels aren't settled, since at a charge of +2 and +1 a run didn't finish or didn't settle.", "The study goes on without counting those runs of the defect, so none of the numbers below is settled. That leaves no calculated state at a charge of +2, though one there may be stable. It may lie far lower, so any formation energy below may be far too high, and any charge beyond those that were calculated is a guess. As the Fermi level rises through the gap, the defect's charge goes from +1 to 0. (+1/0) lies 0.38 eV above the valence-band top and 1.61 eV below the conduction-band bottom.", "At a charge of +1, with six unpaired electrons and 93% of the atoms' spin on one Eu, it has 2 O at 2.31 to 2.38 Å and 2 N at 2.42 to 2.49 Å, where Sn had 2 O at 2.11 to 2.35 Å and 2 N at 2.23 to 2.42 Å, and lies 0.3 Å off the site, and one N atom has moved 0.7 Å towards the defect's site. At a charge of 0, with seven unpaired electrons and 98% of the atoms' spin on one Eu, it has 2 O at 2.39 to 2.47 Å, 3 N at 2.49 to 2.92 Å and 1 C at 2.90 Å, where Sn had 2 O at 2.11 to 2.35 Å and 2 N at 2.23 to 2.42 Å, and lies 0.4 Å off the site.", "Formation energy, not settled: 0.72 eV with the Fermi level in mid-gap (0.34 eV at the valence-band top and 0.72 eV at the conduction-band bottom), with chemical potentials, counted from the elements at 0 K, of −4.23 eV for Eu and 0.00 eV for Sn, in equilibrium with elemental Sn, solid SnO₂ from the Materials Project and solid Eu₂Sn₂O₇ from the Materials Project. By these energies the crystal can't form from N₂ and O₂ at 1000 K and 1 bar (−1.03 eV for N and −1.10 eV for O), so, of the growths that its competing phases allow, the one that needs the least of those gases is taken, whether or not it is the best. These energies put the crystal 73 meV per atom above its competing phases of other formulas, so it is taken as level with them, which narrows the chemical potentials' range or fixes them.", "At a charge of +1 the defect can capture an electron from the conduction-band bottom, which frees 1.61 eV. Its luminescence isn't settled, since its levels aren't, so these numbers are only for information. The atoms then move, by 2.0 amu^½ Å in mass-weighted distance, and give 0.32 eV to phonons, so the emission peaks at 1.29 eV. Of that relaxation, 0.19 eV is the correction for the cell's size, mostly for the ions' polarisation beyond it. The motion and its forces are only those within the cell. By the forces that set off that motion, the phonons' mean energy is 44 meV, and so the Huang–Rhys factor is 7.2. That makes the band 0.28 eV wide at half its height in the cold, and 0.34 eV at 300 K. The two states' parabolas cross 1.3 eV up, which is the classical barrier to capture without light. Any error in HSE06's gap passes into these energies.", "At a charge of +2 and +1 at least one starting structure didn't settle, or rearranged the whole cell, and is left out. Where Eu has a partly filled d or f shell, its levels are less sure, since r²SCAN misplaces such a shell. Spin–orbit coupling is left out, though it is strong in the f shell of Eu."]}, "run_times": {"this_property": ["Our DFT code, r²SCAN single point (24 atoms, 24 k-points): 17 s on 4 vCPUs (AMD EPYC).", "Our DFT code, HSE06 single point with band energies (24 atoms, 24 k-points, bands at 3 k-points): 3.6 min on 16 vCPUs (AMD EPYC).", "Our DFT code, r²SCAN single point with band energies (24 atoms, 64 k-points, bands at 4 k-points): 27 s on 4 vCPUs (AMD EPYC).", "Our DFT code, r²SCAN DFPT Γ-point phonons, permittivity and Born charges with their ground state (24 atoms, 40 k-points, further k-points of its own for the field's response): 1.8 min on 16 vCPUs (AMD EPYC).", "Our DFT code, r²SCAN DFPT Γ-point phonons with their ground state (24 atoms, 168 k-points): 3.5 min on 16 vCPUs (AMD EPYC).", "pydefect, finite-size charge corrections, 14 runs: 2 to 5 s each on 4 vCPUs, summing to 40 s.", "Its runs, timed or not, include those on the perfect crystal, and any on an element, but not those behind its hull of competing phases."]}}